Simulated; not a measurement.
{"formula": "Cu3AuF8", "space_group": "P-1", "property": "electric field gradients and quadrupole couplings", "method": {"name": "r²SCAN+U (U = 3 eV on Cu)", "program": "dft", "known_error": "These runs use the DFT code's usual PAW data, as the ground state did."}, "notes": ["The gradients are for atoms at rest. Vzz is the tensor's principal value of largest size. A coupling is the size of eQVzz/h, for the isotope's tabulated quadrupole moment Q (Stone, IAEA, INDC(NDS)-0833, 2021). A site's number counts its element's sites in the structure's order.", "Spin–orbit coupling is left out, which can move the gradients at and beside Au. In our tests it moved some heavy elements' by next to nothing, and Bi's in Bi₂Se₃ by over half.", "The gradients are those of the magnetic state, whose order, uneven filling of the orbitals or slight distortion can give a site a gradient or an asymmetry that the structure's symmetry forbids. Where it makes a site's atoms differ, the largest is given. An NQR line leaves out the hyperfine field of that order, which would split it.", "The remaining notes are on the crystal's structure and ground state.", "With spin–orbit coupling a gap in r²SCAN+U is usually too narrow, so it needn't be nearer the real one than the gap without.", "r²SCAN+U can choose the wrong magnetic order, or give one to a crystal that really has none.", "Where Cu is beyond divalent, the gap and the moments can be false: r²SCAN with a U gave both to LaCuO₃, whose films are paramagnetic metals (Wang et al., arXiv:2504.07369, 2025)."], "caution": "The crystal's structure or ground state is in some doubt; see the notes after the results.", "structure": {"cell": {"a": 5.392, "b": 5.345, "c": 5.976, "alpha": 105.6, "beta": 87.63, "gamma": 106.86}, "sites": [["Cu", "1a", 0, 0, 0], ["Cu", "2i", 0.2622, 0.5313, 0.8442], ["Au", "1f", -0.5, 0, 0.5], ["F", "2i", 0.1576, 0.7697, 0.1106], ["F", "2i", 0.2082, 0.7735, 0.6823], ["F", "2i", 0.3006, 0.2861, 0.5629], ["F", "2i", 0.3106, 0.2921, 0.0273]], "relaxed_in": "r²SCAN+U (U = 3 eV on Cu)", "starting_structure": "a calculated one from the Alexandria database"}, "values": {"sites": {"Cu1": {"Vzz_1e21_V_per_m2": -21.0, "asymmetry": 0.17, "isotope": "63Cu", "quadrupole_coupling_size_MHz": 112, "highest_NQR_line_MHz": 56.2}, "Cu2": {"Vzz_1e21_V_per_m2": -20.9, "asymmetry": 0.09, "isotope": "63Cu", "quadrupole_coupling_size_MHz": 111, "highest_NQR_line_MHz": 55.6}, "Au": {"Vzz_1e21_V_per_m2": -10.4, "asymmetry": 0.72, "Vzz_axis": "at 88° to its shortest bond (to F)", "isotope": "197Au", "quadrupole_coupling_size_MHz": 137, "highest_NQR_line_MHz": 74.4}, "F1": {"Vzz_1e21_V_per_m2": 7.2, "asymmetry": 0.79}, "F2": {"Vzz_1e21_V_per_m2": 12.4, "asymmetry": 0.68}, "F3": {"Vzz_1e21_V_per_m2": 15.7, "asymmetry": 0.47}, "F4": {"Vzz_1e21_V_per_m2": -9.3, "asymmetry": 0.66}}}, "ground_state": {"method": "r²SCAN+U", "program": "dft", "energy_above_hull_meV_per_atom": 65, "magnetic_order": "antiferromagnetic"}, "notes_on_the_results": {"notes": ["By Löwdin's projections in the DFT code, Au's d orbitals hold 9.21 electrons, and dxy + dx²−y² − (dxz + dyz)/2 − dz² is −0.58, with z along the axis of Vzz. These counts move charge from anions to cations, so they compare only between sites with like neighbours, and to about 0.03 electron. A positive imbalance makes Vzz more positive, but uneven p orbitals, which aren't counted, often outweigh it.", "The gradient at Au is less sure than the known error says. Those of linear gold(I) were 11 to 38% too small, and those of square-planar gold(III) up to 1.9 mm/s off, most of all where the measured one is near zero.", "The remaining notes are on the crystal's structure and ground state.", "The crystal's relaxation moved far from the starting structure.", "The electrons with a U may settle in several states, and this is the lowest that a search found in this cell.", "The ground state's band edges weren't searched for again with spin–orbit coupling, so its gap with that may be too wide.", "The crystal has moments on Au, which has no U, and in our tests on such compounds the gap in r²SCAN+U was typically a third of HSE06's."]}, "run_times": {"this_property": ["r²SCAN+U single point with electric field gradients (24 atoms, 140 k-points, spin-polarised): 67 s on 16 vCPUs (Intel Xeon).", "r²SCAN+U single point (24 atoms, 140 k-points, spin-polarised): 64 s on 16 vCPUs (AMD EPYC).", "Together these used 35 vCPU-minutes."]}}